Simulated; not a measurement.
{"formula": "La3MgIn12", "space_group": "P4/mmm", "property": "plasma frequency and Fermi velocity", "method": {"name": "r²SCAN", "program": "The DFT code and BoltzTraP2 26.3.1", "known_error": "In our tests on 28 metals, its plasma frequencies missed the measured ones by 13% in the median and were mostly too high, most of all in the magnets Fe and FeSn, at 1.7 and 2.6 times the measured."}, "notes": ["BoltzTraP2 interpolated the bands from 6090 irreducible k-points. The sums over the Fermi surface are at 300 K, without spin–orbit coupling. The plasma frequency is Drude's, unscreened. All electrons are taken to have one mean free path λ, which isn't calculated. Correlations that make electrons heavier are left out."], "values": {"plasma_frequency_eV": 4.57, "rms_fermi_velocity_1e5_m_per_s": 7.2, "resistivity_times_mean_free_path_1e-16_ohm_m2": 18.5, "lowest_plasma_frequency_eV": 3.44, "highest_plasma_frequency_eV": 5.04, "resistivity_times_mean_free_path_along_best_axis_1e-16_ohm_m2": 15.9, "resistivity_times_mean_free_path_along_worst_axis_1e-16_ohm_m2": 27.6}, "structure": {"cell": {"a": 4.734, "c": 18.842}, "sites": [["La", "1a", 0, 0, 0], ["La", "2g", 0, 0, 0.2589], ["Mg", "1b", 0, 0, 0.5], ["In", "1c", 0.5, 0.5, 0], ["In", "1d", 0.5, 0.5, 0.5], ["In", "2h", 0.5, 0.5, 0.2437], ["In", "4i", 0, 0.5, 0.1282], ["In", "4i", 0, 0.5, 0.3871]], "relaxed_in": "r²SCAN", "starting_structure": "a calculated one from the Alexandria database"}, "ground_state": {"method": "r²SCAN", "program": "dft", "energy_above_hull_meV_per_atom": 14, "magnetic_order": "none"}, "notes_on_the_results": {"notes": ["The plasma frequency is 5.04 eV in the ab plane and 3.44 along c, with a root mean square of 4.57. On their own k-mesh, these sums have 0.41 states per eV and atom at the Fermi level.", "The resistivity times λ is 15.9 × 10⁻¹⁶ Ω m² in the ab plane and 27.6 along c, with a harmonic mean of 18.5."]}, "run_times": {"this_property": ["r²SCAN single point with band energies, 17 runs (16 atoms, 144 k-points): from 10 s (bands at 30 k-points) to 2.1 min (bands at 1,522 k-points) on 16 vCPUs, summing to 18 min.", "BoltzTraP2, band interpolation and Boltzmann transport, 6 runs (16 atoms): from 5 s (9 bands, 30 irreducible k-points) to 49 s (10 bands, 2,310 irreducible k-points) on 4 vCPUs (AMD EPYC), summing to 85 s.", "BoltzTraP2, band interpolation and Boltzmann transport (16 atoms, 10 bands, 6,090 irreducible k-points): 3.7 min on 32 vCPUs (AMD EPYC).", "Together these used 6.8 vCPU-hours."]}}